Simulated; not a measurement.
{"formula": "Ca8Pt2Zn", "space_group": "Cm", "property": "Bader charges", "method": {"name": "r²SCAN, with Bader's analysis of the density", "program": "our DFT code", "known_error": "In our tests on over 100 crystals, our DFT code's and VASP's mean charges of an element differed by 0.01 e in the median, and by about 0.3 e at most, in perchlorates, where our DFT code's match a calculation with all the electrons."}, "notes": ["Sites are numbered by element in the order of the structure's list, and are given only where an element's atoms differ by 0.05 e or more.", "A Bader charge is not an oxidation state: in a salt it's usually smaller, and in an alloy it also counts how the atoms share the space.", "Our own script averages the atoms' charges, and gives any maximum of the density on a bond between two like atoms of a non-metal or metalloid to those atoms.", "Electrons between the atoms, as in an electride, count as an atom's unless the density has a maximum there.", "The values leave out spin–orbit coupling."], "values": {"mean_charges_e": {"Ca": 1.14, "Pt": -3.32, "Zn": -2.48}, "charges_of_unlike_sites_e": {"Ca1": 1.18, "Ca2": 1.16, "Ca3": 1.19, "Ca4": 1.11, "Ca5": 1.09}, "mean_basin_volumes_Å3": {"Ca": 19.7, "Pt": 59.6, "Zn": 61.2}}, "structure": {"cell": {"a": 9.02, "b": 13.171, "c": 5.861, "beta": 104.03}, "sites": [["Ca", "2a", 0, 0, 0], ["Ca", "2a", 0.2509, 0, 0.5964], ["Ca", "4b", 0.123, 0.261, 0.7958], ["Ca", "4b", 0.3211, 0.3663, 0.3807], ["Ca", "4b", 0.4266, 0.1343, 0.2057], ["Pt", "4b", 0.1248, 0.1854, 0.2984], ["Zn", "2a", 0.6255, 0, 0.8826]], "relaxed_in": "r²SCAN", "starting_structure": "a calculated one from the Alexandria database"}, "ground_state": {"method": "r²SCAN", "program": "our DFT code", "energy_above_hull_meV_per_atom": 65, "magnetic_order": "none"}, "run_times": {"this_property": ["Our DFT code, r²SCAN single point with Bader charges (11 atoms, 324 k-points): 30 s on 16 vCPUs (AMD EPYC)."]}}